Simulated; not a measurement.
{"formula": "UNi2In", "space_group": "Fm-3m", "property": "orbital make-up of the electronic states", "method": {"name": "r²SCAN, with Löwdin's projections of the states", "program": "our DFT code", "known_error": "In our tests on 61 crystals, our DFT code and VASP agreed within 0.05 eV on a centre and 1 point on a share nine times in ten, but another choice of orbitals often changes a share by 10 to 60% of itself, and typically moves a centre by 0.1 eV, or by 0.3 for an early metal's d and 0.7 for a metal's p."}, "notes": ["Our DFT code projects the states on free atoms' orbitals, made orthogonal by Löwdin's method, and our own script averages over energy, so counts and shares are approximate.", "A shell's centre is the mean energy of the middle 80% of its filled states, over all its element's atoms, and its marks are the means around their 10% and 90% points. Its count includes its share of the bonds, so a formally empty shell has one too.", "Energies are from the Fermi level, and states are counted down to −12 eV, or −17 for U 6d, In 5s and In 5p. A shell may have gaps between its marks, so its centre is a mean and needn't be a level. Weight in a distant band can pull a mark far out, and the centre too.", "In reality the 5f states of U are much changed by spin–orbit coupling and by correlation, which are left out, so their figures are only a rough guide.", "Densities of states are of both spins, and are converged to about 5%, except beside narrow peaks and in dips. Those at the Fermi level are averaged over about 0.1 eV, so beside a steep edge they take in its tail.", "The rest of the states lies in shells that aren't named, such as most elements' outer s, or in no orbital, as between the atoms. Most metals' empty p shells aren't projected on, so their neighbours' counts and shares take in part of that weight.", "The d shell of U is wide enough to take in part of the neighbours' states, so its weight in the filled states and at the Fermi level can be too high.", "These states are calculated without spin–orbit coupling, which would split In 5p.", "The remaining notes are on the crystal's structure and ground state.", "A partly filled 5f shell has several states in r²SCAN, and a calculation can end in one that is up to 0.1 eV per atom above the lowest, with another gap and another ranking of the magnetic orders. In our tests, r²SCAN's volumes for metals with moments on uranium ran from 4% too small to 7% too large.", "DFT can miss strong correlation in the 5f bands of uranium, so the real states at the Fermi level may be quite different.", "r²SCAN can give a metal moments that are too large, or that the real one lacks, and can choose the wrong order."], "caution": "The crystal's structure or ground state is in some doubt; see the notes after the results.", "structure": {"cell": {"a": 6.492}, "sites": [["U", "4a", 0, 0, 0], ["Ni", "8c", 0.25, 0.25, 0.25], ["In", "4b", 0.5, 0.5, 0.5]], "relaxed_in": "r²SCAN", "starting_structure": "a calculated one from the Materials Project"}, "values": {"filled_shells": {"U 6d": {"electrons_per_atom": 3.3, "centre_eV": -2.87, "lower_mark_eV": -5.9, "upper_mark_eV": -0.6}, "U 5f": {"electrons_per_atom": 2.9, "centre_eV": -0.82, "lower_mark_eV": -2.4, "upper_mark_eV": -0.1}, "Ni 3d": {"electrons_per_atom": 8.8, "centre_eV": -1.97, "lower_mark_eV": -3.0, "upper_mark_eV": -0.9}, "In 5s": {"electrons_per_atom": 1.1, "centre_eV": -6.14, "lower_mark_eV": -7.5, "upper_mark_eV": -2.2}, "In 5p": {"electrons_per_atom": 2.1, "centre_eV": -2.81, "lower_mark_eV": -4.8, "upper_mark_eV": -0.4}}, "states_at_the_fermi_level_per_eV_per_atom": 1.21, "mean_states_per_eV_per_atom_in_ranges_from_the_fermi_level": {"−1.5 to 0 eV": 1.22, "−0.3 to 0 eV": 1.28, "0 to 0.3 eV": 1.27, "0 to 1.5 eV": 1.09}, "shares_at_the_fermi_level_percent": {"U 5f": 42, "Ni 3d": 30, "U 6d": 14, "In 5p": 11, "the rest": 3}, "states_at_the_fermi_level_per_eV_per_atom_of_its_element": {"U 6d": 0.66, "U 5f": 2.03, "Ni 3d": 0.71, "In 5s": 0.007, "In 5p": 0.55}}, "ground_state": {"method": "r²SCAN", "program": "our DFT code", "energy_above_hull_meV_per_atom": 103, "magnetic_order": "antiferromagnetic"}, "notes_on_the_results": {"notes": ["Within 1.5 eV of the Fermi level the density of states, per eV and atom and averaged over about 0.1 eV, is highest (2.27) at the lower end of that range. Within 1.5 eV of the Fermi level it is lowest (0.44) at −1.05 eV.", "The remaining notes are on the crystal's structure and ground state.", "The ground state's moments on uranium are the spins alone, without the orbital moments that spin–orbit coupling brings. The real moments on uranium, and their order, may be quite different, and in many such metals they vanish.", "In its magnetic order, a distortion strains the crystal by up to 1.0%, which is averaged out in the structure that is given."]}, "run_times": {"this_property": ["Our DFT code, r²SCAN single point with density of states (8 atoms, 384 k-points, 2,250-point k-mesh for the density of states, spin-polarised): 29 s on 16 vCPUs (AMD EPYC)."]}}